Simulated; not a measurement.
{"step": "Mo((CH3)3CN)* + O* → Mo(CH3C(CH2)(CH3)N)* + OH*", "face": "Mo(321)", "about": "Part of a network of reactions for the thermal atomic layer deposition of Mo on itself. The slab was cut from the crystal at rev-vdW-DF2's lattice (a = 3.149 Å), and is 8.2 Å thick, with its lowest 45% of atoms held. It has narrow (110) terraces, between close-packed steps. In rev-vdW-DF2's tests of this slab with Cl, CO and an adatom, a finer k-mesh than the energies' moved an energy of adsorption by up to 0.02 eV (0.9%), a wider cell (where the site was the same) by 0.010 eV (0.5%), and more held layers by 0.007 eV (0.4%), where the percentages are of those energies' mean size.", "method": "Plane-wave PAW DFT in our DFT code. rev-vdW-DF2 made the structures and vibrations, from starts that learned potentials proposed, and r²SCAN+rVV10, optB88-vdW and RPBE are single points on those structures. optB88-vdW is close kin to rev-vdW-DF2, so their agreement shows little, and RPBE has no dispersion, so it binds large fragments too weakly. A star marks what is adsorbed. Each fragment is alone in its cell on a clean face, where a film that grows is crowded and rough. Energies are electronic, with no zero-point energy unless they say so. The slab is Mo66, with its lowest 30 atoms held, in a cell of 1.11 nm² by 27.5 Å, with a dipole correction. Its k-mesh is 2×2 shifted for structures and 3×3 for energies, which are extrapolated from a Gaussian smearing of 0.2 eV. Each energy had a search for lower electronic states. rev-vdW-DF2's also tested for a magnet, and the other methods have spin only where it found one. Wavenumbers are with the slab held still, so by the reduced mass the stretch of a bond to one of its atoms is too low, by up to about half where that atom is much the lighter. Reactants and products are each at their lowest found, and apart, from runs that aren't among those timed here. Atoms count as bonded within 1.22 times the sum of their covalent radii plus 0.1 Å, and hollows of different stacking aren't told apart.", "search": "The learned potential PET-MAD began 18 scans and 40 guesses with the bonds half made, and refined the lowest, which it also tried at 24 other places. Another learned potential climbed from 32 copies of the lowest tops. DFT tried 2 of the lowest paths, and a lower one may exist. Moves between sites and conformers are taken to be faster than the step. One calculator jumped between all these structures, which is the likely cause of any warning on its trajectory's energy.", "known_errors": ["Against 15 barriers of small molecules on Ru, Rh, Ir and NiAl, derived from measurements (three are those of functionals that match molecular beams, one of them RPBE), the mean absolute error was 0.41 eV (46% of the mean size) in rev-vdW-DF2, 0.50 (55%) in r²SCAN+rVV10, 0.35 (39%) in optB88-vdW and 0.16 (18%) in RPBE. On average rev-vdW-DF2 put the 7 from the gas 0.56 eV (77%) too low, the 5 splittings on the surface 0.29 eV (31%) too low and the 3 recombinations 0.28 eV (22%) too high. In rev-vdW-DF2, 29 differences between them of over 0.2 eV (0.87 on average) were 58% off, and 86% had the right sign. So rev-vdW-DF2 missed our pass mark (0.2 eV and 25%, with differences under 50% off and 85% right in sign). RPBE met it. Trends between faces are barely tested. No measured case had a halogen, a precursor or a large ligand, or was on Mo or a silicide.", "In all 26 whole reactions that were checked against tabulated enthalpies (of metal halides, carbonyls and RuO₄), all four methods put the way from the gaseous precursor to the film too far uphill, by a mean 1.6 to 1.9 eV a molecule (47% to 57% of the mean size). Their spread doesn't show this error, and how it's shared among the steps is unknown.", "A random 162 steps were searched again on PET-MAD alone, about three times as hard and from another seed. In rev-vdW-DF2 its top was over 0.1 eV lower (about 14% of a typical barrier) in 24, and that much higher in 11. Only 10 of the lower ones were converged saddles that lead to the products, and those were at most 0.5 eV lower.", "As a test of the program alone, VASP made r²SCAN+rVV10 single points on the same structures for 1099 steps of smaller fragments without spin. Its barriers differed from our DFT code's by a mean 0.004 eV (0.6% of their mean size), and by at most 0.03."], "outcome": "The top is a saddle that was converged on DFT's forces, with a negative curvature along its mode. DFT relaxations from its two sides gave the structures before and after it. Those could stop at 0.05 eV/Å, so either may be a shelf and no true minimum.", "top_above_the_reactants_eV": {"rev-vdW-DF2": 1.68, "r²SCAN+rVV10": 1.72, "optB88-vdW": 1.79, "RPBE": 1.97, "range": "0.29 eV, 16% of their mean size (0.11 eV without RPBE)"}, "reaction_energy_eV": {"rev-vdW-DF2": 0.31, "r²SCAN+rVV10": 0.32, "optB88-vdW": 0.42, "RPBE": 0.8, "range": "0.49 eV, 106% of their mean size (0.11 eV without RPBE)", "signs": "agree"}, "rates": {"about": "By transition-state theory, at kT/h over the highest in free energy of the top and the two sides, with no tunnelling, diffusion or count of equivalent paths. Where two fragments meet, a constant is per site, and is to be multiplied by both coverages. The adsorbate's atoms vibrate harmonically on a rigid slab, with imaginary modes and those under 50 cm⁻¹ raised to that, which understates the entropy of what is loosely bound.", "°C": [200, 300, 400], "forward": {"rev-vdW-DF2_zero_point_change_to_the_top_eV": -0.17, "rev-vdW-DF2_prefactor_over_the_top_at_300_°C_per_s": "8.6e+11", "log10_rate_constant_per_s": {"rev-vdW-DF2": [-4.1, -1.3, 0.7], "r²SCAN+rVV10": [-4.6, -1.7, 0.4], "optB88-vdW": [-5.3, -2.3, -0.1], "RPBE": [-7.3, -3.9, -1.5], "range": [3.2, 2.6, 2.2], "range_without_RPBE": [1.2, 1.0, 0.8]}}, "backward": {"rev-vdW-DF2_zero_point_change_to_the_top_eV": -0.08, "rev-vdW-DF2_prefactor_over_the_top_at_300_°C_per_s": "6.4e+12", "log10_rate_constant_per_s": {"rev-vdW-DF2": [-0.9, 1.5, 3.2], "r²SCAN+rVV10": [-1.3, 1.1, 2.9], "optB88-vdW": [-0.9, 1.5, 3.2], "RPBE": [1.1, 3.2, 4.6], "range": [2.4, 2.1, 1.7], "range_without_RPBE": [0.4, 0.4, 0.3]}}}, "in_rev-vdW-DF2": {"apart": {"Mo((CH3)3CN)*": "Mo to 6 Mo; N to 2 Mo", "O*": "O to 3 Mo", "Mo(CH3C(CH2)(CH3)N)*": "Mo to 6 Mo; C to 1 Mo; H to 1 Mo; N to 3 Mo", "OH*": "O to 2 Mo"}, "along_the_path": {"before": {"eV_against_the_top_on_the_structures_mesh": -1.21, "parting_C11–H12_Å": 1.1, "forming_H12–O16_Å": 2.58, "bonded": "Mo to 6 Mo; N to 3 Mo; O to 2 Mo"}, "top": {"eV_against_the_top_on_the_structures_mesh": 0.0, "parting_C11–H12_Å": 1.48, "forming_H12–O16_Å": 1.26, "bonded": "Mo to 6 Mo; C to 2 Mo; H to 1 Mo (×2); N to 2 Mo; O to 2 Mo"}, "after": {"eV_against_the_top_on_the_structures_mesh": -1.11, "parting_C11–H12_Å": 3.05, "forming_H12–O16_Å": 0.97, "bonded": "Mo to 6 Mo; C to 2 Mo; H to 1 Mo; N to 2 Mo; O to 2 Mo"}}, "at_the_top": {"bonds_to_the_slab_Å": {"Mo1–Mo(s)": [2.38, 2.64, 2.71, 2.94, 2.96, 2.98], "C11–Mo(s)": [2.42, 2.65], "H12–Mo(s)": [1.92], "H14–Mo(s)": [2.13], "N15–Mo(s)": [2.12, 2.21], "O16–Mo(s)": [1.97, 2.08]}, "own_bonds_Å": {"C2–C6": 1.54, "C6–C7": 1.54, "C6–C11": 1.55, "Mo1–N15": 2.08, "C6–N15": 1.5}, "bader_charge_e": -1.72, "bader_charges_e": {"Mo1": 0.25, "C2": 0.02, "C6": 0.34, "C7": 0.01, "C11": -0.39, "N15": -1.23, "O16": -1.07}, "work_function_eV": {"clean": 4.45, "with_it": 4.0}, "d_band_centre_of_the_bonded_atoms_when_clean_eV": -0.18, "largest_move_of_a_slab_atom_Å": 0.18, "wavenumbers_cm-1": "1445i 71 95 111 137 173 173 186 214 237 245 275 328 380 383 433 498 519 547 573 702 748 872 885 902 909 961 993 1102 1151 1168 1180 1339 1359 1409 1412 1423 1433 1436 1671 2564 2856 2901 2917 2969 2983 3000 3005", "structure_Å": "Mo1 0.00 0.00 0.68; C2 2.14 1.57 3.23; H3 2.26 2.03 4.22; H4 1.71 0.56 3.36; H5 3.13 1.45 2.77; C6 1.23 2.42 2.33; C7 -0.17 2.52 2.96; H8 -0.11 2.98 3.96; H9 -0.84 3.12 2.32; H10 -0.62 1.52 3.07; C11 1.81 3.85 2.16; H12 0.89 5.00 2.01; H13 1.86 4.30 3.18; H14 2.94 3.83 2.00; N15 1.09 1.75 1.00; O16 0.22 6.01 1.66; Mo(s) -0.82 0.19 -1.55; Mo(s) 1.19 -1.73 -1.39; Mo(s) 2.19 0.71 -0.63; Mo(s) 0.15 2.66 -0.67; Mo(s) -2.82 -0.61 0.02; Mo(s) -0.83 -2.51 0.06; Mo(s) 1.17 4.98 0.12; Mo(s) 3.17 3.09 0.02; Mo(s) -0.80 6.81 0.18"}}, "run_times": ["a search for a fragment's poses with the learned potential PET-MAD (81 atoms): 559 s on 16 vCPUs (Intel Xeon).", "a search for a step's saddles with the learned potential PET-MAD (82 atoms): 891 s on 16 vCPUs (AMD EPYC).", "rev-vdW-DF2 search for a saddle and its ends in our DFT code, with the learned potential PET-MAD choosing the steps (82 atoms): 1,421 s on 16 vCPUs (Intel Xeon).", "rev-vdW-DF2 relaxation of a slab in our DFT code (66 atoms): 29 s on 16 vCPUs (AMD EPYC).", "rev-vdW-DF2 single point on a slab in our DFT code, with a search for lower electronic states, 3 runs (66 to 82 atoms): 27 to 496 s each on 16 vCPUs (AMD EPYC).", "r²SCAN+rVV10 single point on a slab in our DFT code, with a search for lower electronic states, 2 runs (66 to 82 atoms): 185 to 202 s each on 16 vCPUs (AMD EPYC).", "optB88-vdW single point on a slab in our DFT code, with a search for lower electronic states, 2 runs (66 to 82 atoms): 40 to 205 s each on 16 vCPUs (AMD EPYC, Intel Xeon).", "RPBE single point on a slab in our DFT code, with a search for lower electronic states, 2 runs (66 to 82 atoms): 35 to 60 s each on 16 vCPUs (AMD EPYC).", "searches for saddles and their ends with a learned potential, and not DFT (82 atoms): 41 s on one shared H100.", "rev-vdW-DF2 force constants of an adsorbate by finite differences in our DFT code, 3 runs (82 atoms): 610 to 1,249 s each on 16 vCPUs (AMD EPYC, Intel Xeon)."]}